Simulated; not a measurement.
{"formula": "YSc3S6", "space_group": "P2_1/m", "property": "spin–orbit splittings at the band edges", "method": {"name": "r²SCAN with spin–orbit coupling", "program": "dft", "known_error": "In our tests on 11 semiconductors with no atom heavier than tellurium, r²SCAN's split-off energies were typically 5% under the measured ones (in Carrier and Wei, arXiv:cond-mat/0403409), while its gaps are usually too narrow, and its spin splittings have had only one test against measurement (Sakano et al., arXiv:1205.3005)."}, "notes": ["The bands, and so the gap, were made self-consistent with spin–orbit coupling, with no atom moved.", "The crystal has an inversion, which with time reversal keeps every level twofold, so no band's spins are split."], "structure": {"cell": {"a": 10.63, "b": 3.762, "c": 10.804, "beta": 109.54}, "sites": [["Y", "2e", 0.0488, 0.25, 0.1974], ["Sc", "2e", 0.1612, 0.25, 0.5878], ["Sc", "2e", 0.441, 0.25, 0.3348], ["Sc", "2e", 0.682, 0.25, 0.9992], ["S", "2e", 0.1177, 0.25, 0.965], ["S", "2e", 0.3929, 0.25, 0.559], ["S", "2e", 0.4744, 0.25, 0.1129], ["S", "2e", 0.7335, 0.25, 0.7697], ["S", "2e", 0.7995, 0.25, 0.2504], ["S", "2e", 0.92, 0.25, 0.5913]], "relaxed_in": "r²SCAN", "starting_structure": "a calculated one from the Alexandria database"}, "values": {"r²SCAN_gap_without_the_coupling_eV": 1.03, "r²SCAN_gap_with_the_coupling_eV": 1.03, "valence_top_at": "Γ", "conduction_bottom_at": "Γ", "valence_spin_splitting_meV": 0, "valence_spin_splitting_coefficient_α_eV_Å": 0, "conduction_spin_splitting_meV": 0, "conduction_spin_splitting_coefficient_α_eV_Å": 0}, "ground_state": {"method": "r²SCAN", "program": "dft", "energy_above_hull_meV_per_atom": 30, "magnetic_order": "none"}, "notes_on_the_results": {"notes": ["Without the coupling, neither edge is a threefold level that lies clear of the other bands, so no split-off energy is given.", "The remaining notes are on the crystal's structure and ground state.", "The crystal lies 30 meV per atom above another structure of this formula, one from our own calculations in space group C2/m.", "At its size, the gap in r²SCAN is typically 20 to 40% too narrow, by our tests, and can be under half the real one."]}, "run_times": {"this_property": ["r²SCAN+SOC single point with band energies (20 atoms, 24 k-points, with a search for the band edges over many further k-points): 27 s on 16 vCPUs (AMD EPYC)."]}}